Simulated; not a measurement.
{"title": "Selective deposition: MoO₂Cl₂ [dichlorodioxomolybdenum] on a layer of the inhibitor SiMe₃(NMe₂) [(dimethylamino)trimethylsilane] on bare W(110)", "layer": {"each_molecule_binds_by": "SiMe₃(NMe₂) → SiC₅H₁₄N* + ½ H₂", "molecules_in_the_full_cell": 3, "molecules_per_nm2": 2.0, "note": "The layer is taken as given here, whether or not it would form and last at a process's temperature."}, "notation": "A star marks what is bound to the surface, and an inhibitor's group is written as its formula in square brackets.", "series": [{"series": "Selective deposition: MoO₂Cl₂ [dichlorodioxomolybdenum] on a layer of SiMe₃(NMe₂) [(dimethylamino)trimethylsilane] on each surface", "what_changes": "the surface"}, {"series": "Selective deposition: each precursor on a layer of SiMe₃(NMe₂) [(dimethylamino)trimethylsilane] on bare W(110)", "what_changes": "the precursor"}, {"series": "Selective deposition: MoO₂Cl₂ [dichlorodioxomolybdenum] on a layer of each inhibitor on bare W(110)", "what_changes": "the inhibitor"}], "method": {"slab": "The slab was cut from the bulk crystal, with 4 atomic layers. The lowest 2 are held at the bulk's places. Its pattern was then repeated in a wider cell. Learned potentials proposed the layer's packing. For this record DFT relaxed all but the 42 held atoms of the slab's 147 (W₈₄Si₃C₁₅H₄₂N₃), in a periodic cell of 12.94 by 12.94 Å at 118° (1.48 nm²) that is 25 Å high. Those atoms and that height are the full layer's.", "dft": "Plane-wave PAW DFT, with a cutoff of 540 eV (around which the plane waves fade out), a 2×2 mesh of k-points shifted from Γ by 0.5 and 0.5 of a step, Gaussian smearing of 0.2 eV and a dipole correction. Each gas is one molecule in a box, at the same cutoff. Structures were converged on r²SCAN+rVV10's own forces, to 0.05 eV/Å, or at worst 0.1, unless a doubt says otherwise, by our optimiser, in which a learned potential only chooses the next point. Each energy is then a single point with a search for lower electronic states, magnetic ones included. The values in optB88-vdW and rev-vdW-DF2 are such single points on r²SCAN+rVV10's structures, and not those methods' own minima or saddles.", "search": "The structures were proposed by the potential PET-MAD (PET-MAD-S 1.6, learned from r²SCAN without spin), with D3(BJ) added. For binding, the whole precursor was dropped on the layer from up to 32 starts, and the lowest were briefly annealed with the layer. A reaction's own start counts as bound too, unless the potential's way in to it has a hump that would hinder it. A lower start behind such a hump is noted, or listed as a reaction if it binds by over 1.8 eV. Each search's energies count from the lowest, in DFT, of a few forms of the layer alone, among them any lower one that it had itself made. These reactions were searched, unless a note says otherwise: the sort that is fastest on the clean face and up to two others, at the roomiest places that the layer leaves, and the likeliest of a few sorts of attack on the inhibitor. For each, the precursor was lowered into the layer from up to 32 starts, held with its bonds half made, and annealed. The lowest structures were climbed to saddles, or scanned along those bonds. Where the top was low, the precursor was also drawn back out by stages, to look for a higher point on its way in. DFT then converged the best path's top and its products, but didn't follow the path between them. A saddle has a negative curvature in DFT along the reacting bonds, and may have soft unstable motions besides. Where none was reached, the top is a structure that springs held, without the springs' energy, which can lie above or below the true saddle. Where the way in has a top too, the values are for the one whose free energy at 500 K is estimated to be higher, and each rate takes whichever is higher by its own method and temperature. A second learned potential also annealed some of the best structures, and its structure is used where DFT found that clearly lower. A lower pose or path, or another reaction altogether, may exist.", "states": "All of these are r²SCAN+rVV10's, unless a key names another method. An atom's number is its place in the cell, and a bonded neighbour is any atom within about 1.3 times the sum of the covalent radii, which at a saddle can be a mere contact. Energies count from the surface before the step, with any arriving gas far away. The dipole is the whole cell's, and is positive where its positive end is on top. The room above a site is the mean distance to the inhibitors' nearest heavy atom from points 1.5, 3 and 4.5 Å above it, each counted up to 6 Å. Positions are those of the precursor and the atoms that hold it, with the vacuum along +z.", "rates": "Rates are by transition-state theory, from each named method's energies on r²SCAN+rVV10's structures, with a value for each temperature. The spread is the range of the methods' logarithms. rev-vdW-DF2 and optB88-vdW are close kin, so their agreement shows little. Gases are ideal, with their translation, rigid rotation, symmetry number and spin. Vibrations from the clean face are r²SCAN+rVV10's harmonic ones for the same sort of state without the inhibitor, so they leave out any entropy that crowding takes. Estimated vibrations come from a rule of ours, which turns a gas's rigid motions into soft vibrations and is fitted to calculated ones, so their prefactors are only typical ones. On 919 calculated states, most of them outside that fit, it misses the free energy's thermal part by 12% on average (about 13-fold in a rate at 280 °C), and by far more with bulky ligands, so it's shifted to match a like calculated state where there is one. Every site is taken to cover 0.2 nm², to match the calculated one, to ignore its neighbours and to trap each molecule that strikes it while it's empty. Desorption follows from that by detailed balance. “At once” marks a constant over kT/h, about 10¹³ s⁻¹, where this theory fails and no spread is given. A reaction's rate is how fast an unreacted site is converted for good, if that were its only reaction. A product can fall back until its by-product leaves, or until a further step uses it up, which is assumed to take a second. Only the time that a site spends unreacted is counted, so a rate can exceed that step's. A reaction with no barrier, whose product lies below the bound molecule, is taken straight from the gas, with no wait as that molecule, so its rate is an upper limit. The rate includes the wait for a molecule, so it can't exceed the collisions, and methods that all reach that limit may still differ on the barrier. Tunnelling, other conformers and a weakly bound molecule's free gliding are left out, so the spread isn't the whole error. These are single steps on an ideal face, and not rates of growth."}, "known_errors": ["This method's transition states missed our check against measurements: r²SCAN+rVV10 put 18 of 19, mostly of small molecules on silicon and metals, lower against the gas than experiments do, and was off by 0.38 eV on average (76% of their mean size, or 3.7 decades in a rate at 250 °C), and rev-vdW-DF2 by 0.30 eV (59%). A second check judged r²SCAN+rVV10's mean errors by pass marks that we fixed beforehand. Its measurements are mostly of small molecules, and its desorptions mostly of weakly bound ones, near 200 K. The 55 free-energy barriers to desorption from metals were 22% off, mostly too high, which passes, but is no better than guessing one value for all (rev-vdW-DF2 was 30% off, mostly too low, and misses). Without Au and Ag r²SCAN+rVV10's error is 32%, which would miss. The 31 on bare oxides and graphite were 18% off, which passes (rev-vdW-DF2 was 29% off, and misses). The 20 prefactors of desorption were 1.5 decades off, mostly too high, which only just passes, but is no better than guessing one value for all. The 16 free-energy barriers to a first reaction on metals were 26% off, mostly too low, which misses (rev-vdW-DF2 was 26% off, mostly too low, and misses). The 14 free-energy barriers to a layer's decomposition on metals were 51% off, mostly too high, which misses, and is no better than guessing one value for all (rev-vdW-DF2 was 50% off, and misses). The worst was four times too high, in a perfect layer that left its fragments no free site, and 3 more layers gave no value. The 10 chances that a precursor reacts at a collision were 4.2 decades off, too high in 8, which misses, and is no better than guessing one value for all (rev-vdW-DF2 was 4.0 decades off, too high in 8, and misses). About half of those references are our estimates from the dose that saturates a face, whereas the calculation is for its best site. The 12 chances that H₂ or CH₄ reacts at a collision with a metal were 1.6 decades off, too high in 12, which passes (rev-vdW-DF2 was 1.0 decades off, too high in 10, and passes). The 43 full layers' densities were 27% off, which misses. On metals the outcome was right for 42 of 43 molecules that react on heating, and 18 of 27 that leave whole, which misses. Another 5 of its slowest cases hadn't ended. No rate was checked for a precursor of Mo, Ru or Hf, on a native oxide, or for any precursor on a layer.", "The layer is one packing in a small periodic cell, on an ideal slab, and a missing molecule repeats in every cell. A real layer has a range of gaps, and boundaries and dirt, and can spread aside to make room. A co-reactant can also change it, as by hydrolysing a silane's remaining ligands. So these numbers don't say whether a real film grows. No barrier in a layer has been checked against a measurement.", "Forty cases on layers were searched again, from another seed and with twice the effort. In r²SCAN+rVV10, 76 bound states moved by 0.06 eV on average (5% of the binding), and three were lower by 0.2 to 0.9 eV. 126 reactions' tops moved by 0.15 eV (13% of their mean distance from the gas's level): 12 were lower by 0.2 to 1.3 eV, and 14 higher by 0.2 to 1.0. So the fastest rate at 250 °C moved over a hundredfold on 17 of 75 faces. Both searches share their potentials and their rules for sites, and can miss the same path.", "Outside the rates, energies are electronic ones, extrapolated to no smearing, with no zero-point, thermal or entropy terms and no spin–orbit coupling. They hold for this slab and coverage, and the slab's size wasn't varied for this case.", "These are calculated steps on ideal slabs, and no forecast of whether or where a film grows, even where the methods agree. A rule that we built on such steps called 22 of 50 published cases of selective deposition rightly (44%), where always saying “no selectivity” gets 25."], "on_the_full_layer": {"the_layer_alone": {"room_above_the_roomiest_site_Å": 2.4, "work_function_eV": 2.84, "dipole_e_Å": 1.8}, "binding": {"value": {"quantity": "adsorption energy of the whole precursor, which is negative where it binds", "eV": {"r²SCAN+rVV10": -1.94, "optB88-vdW": -1.69, "rev-vdW-DF2": -1.47}, "agreement": "The slab's 3 methods with dispersion agree on the sign, and span 0.47 eV, or 24% of r²SCAN+rVV10's value."}, "held_by": "bonding of its O to the face's W", "shortest_distances_Å": {"its O to the face's W": 1.94}, "height_of_its_Mo_above_the_undisturbed_layer's_highest_heavy_atom_Å": -0.9, "bader_charge_of_the_bound_molecule_e": -1.14}, "reactions": [{"sort": "scission of its Mo–Cl bond", "equation": "MoO₂Cl₂ → MoO₂Cl* + Cl*", "outcome": "DFT converged a saddle, which in the learned potential leads from the whole precursor to the products. On the way in between the inhibitors, the potential found no hump that lay above both its own top of the reaction and a level 1.1 eV under the gas. That top lies below the bound precursor, so no barrier from there was found.", "values": [{"quantity": "energy of the saddle, from the layer and the gas apart", "eV": {"r²SCAN+rVV10": -4.3, "optB88-vdW": -3.69, "rev-vdW-DF2": -3.65}, "agreement": "The slab's 3 methods with dispersion agree on the sign, and span 0.65 eV, or 15% of r²SCAN+rVV10's value."}, {"quantity": "reaction energy with all the products on the surface, from the layer and the gas apart", "eV": {"r²SCAN+rVV10": -4.48, "optB88-vdW": -3.86, "rev-vdW-DF2": -3.82}, "agreement": "The slab's 3 methods with dispersion agree on the sign, and span 0.66 eV, or 15% of r²SCAN+rVV10's value."}], "states": [{"state": "the reaction's top", "energy_eV": -4.3, "lengths_Å": {"Mo148–Cl152": 3.19, "Mo148–W65": 2.99, "Cl152–W69": 2.45}, "height_of_its_Mo_above_the_undisturbed_layer's_highest_heavy_atom_Å": -2.9, "bonded_neighbours_Å": {"W65": "O149 2.14, 10 W at 2.69 to 3.18, Mo148 2.99", "W69": "Cl152 2.45, 10 W at 2.66 to 3.23", "Cl152": "W69 2.45, W64 2.52"}, "bader_charges_e": {"W65": 0.28, "W69": 0.17, "Mo148": 1.04, "Cl152": -0.65}, "work_function_eV": 3.36, "dipole_e_Å": 1.38}, {"state": "the products on the surface", "energy_eV": -4.48, "lengths_Å": {"Mo148–Cl152": 3.6, "Mo148–W65": 3.03, "Cl152–W69": 2.43}, "height_of_its_Mo_above_the_undisturbed_layer's_highest_heavy_atom_Å": -2.9, "bonded_neighbours_Å": {"W65": "O149 2.14, 10 W at 2.70 to 3.18, Mo148 3.03", "W69": "Cl152 2.43, 10 W at 2.64 to 3.23", "Cl152": "W69 2.43, W68 2.52, W64 2.55"}, "bader_charges_e": {"W65": 0.29, "W69": 0.15, "Mo148": 0.99, "Cl152": -0.66}, "work_function_eV": 3.24, "dipole_e_Å": 1.48}], "positions_Å": {"the reaction's top": "W64 2.32 3.78 12.71; W65 2.09 6.58 12.69; W66 -0.57 8.20 12.66; W69 4.84 4.97 12.63; W77 -2.94 4.38 12.76; W81 -0.16 2.69 12.95; W82 -0.47 5.49 12.50; Mo148 0.74 4.70 14.60; O149 0.38 6.73 13.97; O150 -1.22 4.34 14.03; Cl151 1.37 5.42 16.81; Cl152 3.86 4.08 14.69"}}, {"sort": "the reaction of a pose as DFT relaxed it", "equation": "MoO₂Cl₂ → its products* (Mo–Cl parted)", "outcome": "A pose that the learned potential had reached from the gas, with springs keeping the precursor whole, reacted as DFT relaxed it. No barrier before that pose was searched for.", "values": [{"quantity": "reaction energy with all the products on the surface, from the layer and the gas apart", "eV": {"r²SCAN+rVV10": -4.55, "optB88-vdW": -3.93, "rev-vdW-DF2": -3.89}, "agreement": "The slab's 3 methods with dispersion agree on the sign, and span 0.66 eV, or 15% of r²SCAN+rVV10's value."}], "states": [{"state": "the products on the surface", "energy_eV": -4.55, "height_of_its_Mo_above_the_undisturbed_layer's_highest_heavy_atom_Å": -2.9, "bader_charges_e": {"Mo148": 1.08}, "work_function_eV": 3.49, "dipole_e_Å": 1.27}]}], "not_searched": ["No further reaction was searched, since in the learned potential the precursor reacts freely with the face itself."], "rates": {"celsius": [250, 400, 550], "gas_pressure_Pa": 10, "log10_collisions_with_a_site_per_second": [4.2, 4.2, 4.1], "the_whole_molecule": {"vibrations": "estimated", "entropy_of_adsorption_J_per_mol_K_at_400_C_and_1_bar": -193, "desorption": {"log10_prefactor_per_second_at_400_C": 18.0, "arrhenius_activation_energy_eV_at_400_C": {"r²SCAN+rVV10": 1.82, "rev-vdW-DF2": 1.34, "optB88-vdW": 1.56}, "log10_rate_constant_per_second": {"r²SCAN+rVV10": [0.5, 4.4, 6.9], "rev-vdW-DF2": [5.1, 8.0, 9.8], "optB88-vdW": [2.9, 6.3, 8.4], "spread": [4.6, 3.6, 2.9]}}, "log10_share_of_sites_taken_if_it_did_not_react": {"r²SCAN+rVV10": [0.0, -0.4, -2.7], "rev-vdW-DF2": [-0.9, -3.8, -5.7], "optB88-vdW": [0.0, -2.2, -4.3], "spread": [0.9, 3.4, 3.0]}}, "reactions": [{"equation": "MoO₂Cl₂ → MoO₂Cl* + Cl*", "vibrations": "from the clean face and estimated", "over_its_transition_state_from_the_bound_molecule": {"log10_rate_constant_per_second": {"r²SCAN+rVV10": ["at once", "at once", "at once"], "rev-vdW-DF2": ["at once", "at once", "at once"], "optB88-vdW": ["at once", "at once", "at once"]}}, "log10_reverse_rate_constant_per_second": {"r²SCAN+rVV10": [10.9, 11.4, 11.8], "rev-vdW-DF2": [11.0, 11.5, 11.8], "optB88-vdW": [11.1, 11.5, 11.9], "spread": [0.2, 0.1, 0.1]}, "log10_chance_that_a_colliding_molecule_reacts_before_it_leaves": {"r²SCAN+rVV10": [0.0, 0.0, 0.0], "rev-vdW-DF2": [0.0, 0.0, 0.0], "optB88-vdW": [0.0, 0.0, 0.0], "spread": [0.0, 0.0, 0.0]}, "log10_rate_per_site_per_second_if_it_were_the_only_reaction": {"r²SCAN+rVV10": [4.2, 4.2, 4.1], "rev-vdW-DF2": [4.2, 4.2, 4.1], "optB88-vdW": [4.2, 4.2, 4.1], "spread": [0.0, 0.0, 0.0]}}, {"equation": "MoO₂Cl₂ → its products* (Mo–Cl parted)", "note": "No barrier was found on the path to its product, so its rate is an upper limit.", "vibrations": "estimated", "log10_chance_that_a_colliding_molecule_reacts_before_it_leaves": {"r²SCAN+rVV10": [0.0, 0.0, 0.0], "rev-vdW-DF2": [0.0, 0.0, 0.0], "optB88-vdW": [0.0, 0.0, 0.0], "spread": [0.0, 0.0, 0.0]}, "log10_rate_per_site_per_second_if_it_were_the_only_reaction": {"r²SCAN+rVV10": [4.2, 4.2, 4.1], "rev-vdW-DF2": [4.2, 4.2, 4.1], "optB88-vdW": [4.2, 4.2, 4.1], "spread": [0.0, 0.0, 0.0]}}]}}, "run_times": ["annealing of the layer with the learned potential PET-MAD and D3(BJ), 2 runs (126 to 147 atoms): 424 to 437 s each on 16 vCPUs (AMD EPYC).", "search for the precursor's poses on the layer with the learned potential PET-MAD and D3(BJ), 2 runs (131 to 152 atoms): 517 to 595 s each on 16 vCPUs (Intel Xeon).", "search for the precursor's reaction in the layer with the learned potential PET-MAD and D3(BJ), 2 runs (131 to 152 atoms): 1,162 to 1,802 s each on 16 vCPUs (Intel Xeon).", "r²SCAN+rVV10 relaxation of a molecule in the DFT code, with the learned potential PET-MAD choosing the steps (5 atoms): 22 s on 8 vCPUs (AMD EPYC).", "r²SCAN+rVV10 single point of a molecule in the DFT code, with a search for lower electronic states (5 atoms): 33 s on 8 vCPUs (AMD EPYC).", "r²SCAN+rVV10 relaxation, with the learned potential PET-MAD choosing the steps, 10 runs (126 to 152 atoms): 66 to 519 s each on 16 vCPUs (AMD EPYC, Intel Xeon).", "anneals by molecular dynamics, and relaxations with a learned potential, and not DFT, 3 runs (131 to 152 atoms): 101 to 139 s each on one shared H100.", "r²SCAN+rVV10 single point, with a search for lower electronic states, 9 runs (126 to 152 atoms): 744 to 1,466 s each on 16 vCPUs (AMD EPYC).", "r²SCAN+rVV10 relaxation, with the learned potential PET-MAD choosing the steps (152 atoms): 706 s on 32 vCPUs (AMD EPYC).", "r²SCAN+rVV10 single point, with a search for lower electronic states (152 atoms): 500 s on 32 vCPUs (AMD EPYC).", "r²SCAN+rVV10 search for a saddle in the DFT code, with the learned potential PET-MAD choosing the steps (152 atoms): 217 s on 16 vCPUs (AMD EPYC).", "rev-vdW-DF2 single point, with a search for lower electronic states, 8 runs (126 to 152 atoms): 406 to 695 s each on 16 vCPUs (AMD EPYC, Intel Xeon).", "optB88-vdW single point, with a search for lower electronic states, 8 runs (126 to 152 atoms): 390 to 555 s each on 16 vCPUs (AMD EPYC, Intel Xeon).", "rev-vdW-DF2 single point of a molecule in the DFT code, with a search for lower electronic states (5 atoms): 16 s on 8 vCPUs (AMD EPYC).", "optB88-vdW single point of a molecule in the DFT code, with a search for lower electronic states (5 atoms): 15 s on 8 vCPUs (AMD EPYC).", "rev-vdW-DF2 single point, with a search for lower electronic states (152 atoms): 211 s on 32 vCPUs (AMD EPYC).", "optB88-vdW single point, with a search for lower electronic states (152 atoms): 274 s on 32 vCPUs (AMD EPYC)."]}